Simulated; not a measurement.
{"formula": "AgC3N2H6S", "space_group": "P-1", "property": "point defect", "of": {"defect": "Ag vacancy"}, "method": {"name": "r²SCAN+rVV10 supercell at one k-point, searched from several starting structures in PBEsol, corrected for its size, and set against HSE06's band edges", "program": "VASP 6.6.1, with our DFT code for the band edges and the permittivity, and pydefect 0.10.1 for the correction"}, "notes": ["Charges from +3 to −1 were calculated, in a supercell of 104 atoms whose images lie 9.8 Å apart. There, at one mean-value k-point, away from Γ, VASP relaxed eleven defect structures with PBEsol, and then, with r²SCAN+rVV10, the best at each charge that the defect held. A relaxation stops, often at its first step in the second functional, once it is predicted to gain under 4 meV more in the first or 8 meV in the second, and that gain is counted. One that runs out of steps may have up to 50 meV left. The size correction (after Kumagai and Oba) uses a static permittivity of 3.7 to 5.5 by axis.", "The remaining notes are on the crystal's structure and ground state.", "r²SCAN+rVV10 puts Cu's and Ag's filled d levels too high, so such a compound's gap is typically 0.6 to 1.1 eV too narrow, and can close."], "caution": "Some of these results are doubtful; see the notes after them.", "structure": {"cell": {"a": 5.909, "b": 6.994, "c": 7.371, "alpha": 73.72, "beta": 70.31, "gamma": 81.85}, "sites": [["Ag", "2i", 0.0287, 0.1491, 0.1051], ["C", "2i", 0.3915, 0.7541, 0.1337], ["C", "2i", 0.4621, 0.0629, 0.4116], ["C", "2i", 0.4997, 0.7169, 0.6337], ["N", "2i", 0.2424, 0.6766, 0.6912], ["N", "2i", 0.3988, 0.2592, 0.9345], ["H", "2i", 0.1904, 0.7002, 0.5679], ["H", "2i", 0.2215, 0.5295, 0.7613], ["H", "2i", 0.2708, 0.0466, 0.4383], ["H", "2i", 0.3956, 0.3421, 0.4953], ["H", "2i", 0.4381, 0.9907, 0.7216], ["H", "2i", 0.4358, 0.3632, 0.242], ["S", "2i", 0.0977, 0.7668, 0.2354]], "relaxed_in": "r²SCAN+rVV10", "starting_structure": "a measured one from the Crystallography Open Database"}, "values": {"stable_charges": null, "transition_levels": null, "formation_energy_with_fermi_level_at_valence_band_top_eV": null, "formation_energy_with_fermi_level_in_mid_gap_eV": null}, "ground_state": {"method": "r²SCAN+rVV10", "program": "our DFT code", "energy_above_hull_meV_per_atom": 168, "magnetic_order": "none"}, "notes_on_the_results": {"notes": ["The band edges are HSE06's, by our DFT code, 4.4 eV apart. Aligned by the mean electrostatic potential, HSE06's valence-band top lies 0.56 eV below r²SCAN+rVV10's, and its conduction-band bottom 0.43 eV above r²SCAN+rVV10's, whose gap is 3.42 eV with the supercell's settings. Unless it is said below, a deep level stays put while those edges move, so its depth changes by that edge's shift.", "The defect's levels aren't settled, since at a charge of +3 the whole cell rearranged. Started from the same rearrangement, the perfect supercell gains nothing that matters in PBEsol, so the rearrangement is the defect's own, and reaches too far for this cell.", "The study goes on without counting those runs of the defect, so none of the numbers below is settled. That leaves no calculated state at a charge of +3, though one there may be stable. It may lie far lower, so any formation energy below may be far too high, and any charge beyond those that were calculated is a guess. As the Fermi level rises through the gap, the defect's charge goes from 0 to −1. (0/−1) lies 0.41 eV above the valence-band top and 4.00 eV below the conduction-band bottom. At a charge of 0 the hole has a wide orbital made of the band's own states, so that hole's energy is counted from the valence-band top, and moves with it from r²SCAN to HSE06.", "At a charge of 0, with one unpaired electron and 49% of the atoms' spin on one N, three Ag and three S, its 2 nearest N (at first 2.24 to 2.27 Å away) move about 0.1 Å outwards, and its nearest S (at first 2.60 Å away) moves about 0.15 Å inwards. At a charge of −1, its 2 nearest N (at first 2.24 to 2.27 Å away) move about 0.05 Å outwards, and its nearest S (at first 2.60 Å away) moves about 0.05 Å outwards.", "Formation energy, not settled: 0.27 eV with the Fermi level in mid-gap (2.07 eV at the valence-band top and −1.94 eV at the conduction-band bottom), with a chemical potential, counted from the element at 0 K, of 0.00 eV for Ag, in equilibrium with elemental Ag, elemental C and solid C₃H₆N₆. By these energies the crystal can't form from H₂ and N₂ at 1000 K and 1 bar (−0.71 eV for H and −1.03 eV for N), so, of the growths that its competing phases allow, the one that needs the least of those gases is taken, whether or not it is the best. Where the energy is below zero, the defect would form until it had moved the Fermi level. These energies put the crystal 168 meV per atom above its competing phases of other formulas, so it is taken as level with them, which narrows the chemical potentials' range or fixes them.", "At a charge of 0 the defect can capture an electron from the conduction-band bottom, which frees 4.00 eV. Its luminescence isn't settled, since its levels aren't, so these numbers are only for information. The atoms then move, by 5.2 amu^½ Å in mass-weighted distance, and give 0.21 eV to phonons, so the emission peaks at 3.79 eV. Of that relaxation, 0.14 eV is the correction for the cell's size, mostly for the ions' polarisation beyond it. The motion and its forces are only those within the cell. They relax too little within the cell for the phonons' energy to be told from noise, but by a classical estimate the band is 0.25 eV wide at half its height at 300 K. As it came, that energy is 80 meV, for a Huang–Rhys factor of 2.7, which is only for information. The two states' parabolas cross 17.0 eV up, which is the classical barrier to capture without light. Any error in HSE06's gap passes into these energies.", "At a charge of +3 at least one starting structure didn't settle, or rearranged the whole cell, and is left out.", "The remaining notes are on the crystal's structure and ground state.", "Its volume ends 6% smaller than in the measured structure from which it began. The calculation leaves out thermal and zero-point expansion."], "on_the_method": {"known_error": "This sort of defect wasn't checked systematically, but donors' levels deeper than 0.1 eV were 0.4 eV from measured ones on average, and anion vacancies' 0.6 eV; formation energies were 0.5 eV off for Schottky and Frenkel pairs, nearly all in halides, and a like calculation of neutral oxygen vacancies was 0.8 eV off."}}, "run_times": {"this_property": ["Our DFT code, r²SCAN single point (26 atoms, 36 k-points): 14 s on 4 vCPUs (AMD EPYC).", "Our DFT code, r²SCAN single point (26 atoms, 175 k-points): 17 s on 16 vCPUs (AMD EPYC).", "Our DFT code, r²SCAN single point with band energies, 2 runs (26 atoms, 36 k-points): 8 s (bands at 156 k-points) and 10 s (bands at 59 k-points) on 16 vCPUs (AMD EPYC).", "Our DFT code, HSE06 single point with band energies (26 atoms, 24 k-points, bands at 2 k-points): 87 s on 16 vCPUs (AMD EPYC).", "Our DFT code, r²SCAN single point with band energies (26 atoms, 75 k-points, bands at 4 k-points): 8 s on 16 vCPUs (AMD EPYC).", "Our DFT code, r²SCAN DFPT Γ-point phonons, permittivity and Born charges with their ground state (26 atoms, 36 k-points, further k-points of its own for the field's response): 53 s on 16 vCPUs (AMD EPYC).", "pydefect, finite-size charge corrections, 14 runs: 2 to 3 s each on 4 vCPUs, summing to 30 s.", "Its runs, timed or not, include those on the perfect crystal, and any on an element, but not those behind its hull of competing phases."]}}